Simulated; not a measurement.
{"formula": "LaP", "space_group": "Fm-3m", "property": "the band gap in LAK, TASK, mTASK or HLE17, semilocal stand-ins for a hybrid", "method": {"name": "a meta-GGA made for gaps, starting from the crystal as relaxed in r²SCAN+rVV10", "program": "VASP 6.6.1", "settings": {"functional": "mTASK"}, "run_in": "mTASK", "in_general": "Each meta-GGA is self-consistent on the ground state's structure and magnetic order, without spin–orbit coupling. Against measured gaps, our mean signed errors for s–p semiconductors and for insulators over 4.5 eV were: TASK +0.1 and −0.5 eV, mTASK +0.4 and +0.5, LAK −0.2 and −2.4, HLE17 −0.3 and −1.7, and r²SCAN −0.6 and −2.5. All were low for oxides with empty d shells, and TASK averaged −0.7 in oxides and fluorides. VASP gives the levels, and our own scripts find the band edges. Any check in GPAW calls Libxc through a wrapper of our own for LAK and HLE17, and makes some of its PAW files afresh."}, "structure": {"cell": {"a": 6.05}, "sites": [["La", "4a", 0, 0, 0], ["P", "4b", 0.5, 0.5, 0.5]], "relaxed_in": "r²SCAN+rVV10", "starting_structure": "a measured one from the Crystallography Open Database"}, "values": {"band_gap_in_mTASK_in_eV": 0.66, "excess_of_the_least_direct_gap_over_the_band_gap_in_mTASK_in_eV": 0.26}, "notes_on_the_results": {"notes": ["Band gap in mTASK, by VASP, on the structure that r²SCAN+rVV10 gave: 0.66 eV, indirect, from Γ to X. The least direct gap is 0.92 eV, at X.", "Band gap in r²SCAN+rVV10 itself, by our DFT code in the ground state: none, or under 0.05 eV, as the valence and conduction bands touch or nearly do. The valence bands' top is at Γ, and the conduction bands' bottom at X."]}, "run_times": {"this_calculation": ["VASP, mTASK ground state and band-edge search (2 atoms, 432 k-points): 59 s on 16 vCPUs (AMD EPYC)."]}}